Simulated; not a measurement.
{"formula": "Eu2Ni2Br", "space_group": "P-6m2", "property": "a calculation that gave no result", "of": {"calculation": "a calculation of field gradients", "settings": {"element": "Br", "spin_orbit": false}}, "method": {"name": "a calculation of field gradients, for the crystal as relaxed in r²SCAN", "program": "dft"}, "notes": ["The remaining notes are on the crystal's structure and ground state.", "r²SCAN puts Eu's filled 4f levels too high, which narrows the gap of a compound of divalent Eu or closes it, and its volume can be 5% too small.", "r²SCAN can choose the wrong magnetic order in a metal."], "caution": "The crystal's structure or ground state is in some doubt; see the notes after the results.", "structure": {"cell": {"a": 4.025, "c": 8.424}, "sites": [["Eu", "2g", 0, 0, 0.2274], ["Ni", "1c", "1/3", "2/3", 0], ["Ni", "1e", "2/3", "1/3", 0], ["Br", "1d", "1/3", "2/3", 0.5]], "relaxed_in": "r²SCAN", "starting_structure": "a calculated one, made by putting other elements into a structure from the Materials Project or the Crystallography Open Database and relaxing it with the learned potential PET-OMat"}, "ground_state": {"method": "r²SCAN", "program": "dft", "energy_above_hull_meV_per_atom": 0, "magnetic_order": "ferromagnetic", "kind_of_order_is_decided_in_this_method": false}, "notes_on_the_results": {"notes": ["The electrons settled in another state when they were calculated again.", "The remaining notes are on the crystal's structure and ground state.", "The magnetic order is undecided, since the lowest states are too close to rank with confidence."]}, "run_times": {"this_calculation": ["r²SCAN single point with electric field gradients, 3 runs (5 atoms, 4,000 k-points, spin-polarised): 50 to 70 s each on 16 vCPUs (AMD EPYC), summing to 2.9 min."]}}